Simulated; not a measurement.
{"formula": "MgPd5", "space_group": "Cmmm", "property": "Bader charges", "method": {"name": "r²SCAN, with Bader's analysis of the density", "program": "our DFT code", "known_error": "In our tests on over 100 crystals, our DFT code's and VASP's mean charges of an element differed by 0.01 e in the median, and by about 0.3 e at most, in perchlorates, where our DFT code's match a calculation with all the electrons."}, "notes": ["Sites are numbered by element in the order of the structure's list, and are given only where an element's atoms differ by 0.05 e or more.", "A Bader charge is not an oxidation state: in a salt it's usually smaller, and in an alloy it also counts how the atoms share the space.", "Our own script averages the atoms' charges, and gives any maximum of the density on a bond between two like atoms of a non-metal or metalloid to those atoms.", "Electrons between the atoms, as in an electride, count as an atom's unless the density has a maximum there."], "caution": "The crystal's structure or ground state is in some doubt; see the notes after the results.", "values": {"mean_charges_e": {"Mg": 1.62, "Pd": -0.32}, "charges_of_unlike_sites_e": {"Pd1": -0.51, "Pd2": -0.28, "Pd3": -0.28}, "mean_basin_volumes_Å3": {"Mg": 5.3, "Pd": 17.0}}, "structure": {"cell": {"a": 3.868, "b": 11.887, "c": 3.93}, "sites": [["Mg", "2a", 0, 0, 0], ["Pd", "2c", 0.5, 0, 0.5], ["Pd", "4i", 0, 0.3341, 0], ["Pd", "4j", 0, 0.1666, 0.5]], "relaxed_in": "r²SCAN", "starting_structure": "a calculated one from the Alexandria database"}, "ground_state": {"method": "r²SCAN", "program": "our DFT code", "energy_above_hull_meV_per_atom": 0, "magnetic_order": "none"}, "notes_on_the_results": {"notes": ["The remaining notes are on the crystal's structure and ground state.", "Learned potentials relaxed some other structures of this formula and put them higher, and DFT didn't calculate them, so one may still be lower."]}, "run_times": {"this_property": ["Our DFT code, r²SCAN single point with Bader charges (6 atoms, 972 k-points): 22 s on 4 vCPUs (AMD EPYC)."]}}